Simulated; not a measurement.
{"formula": "In3AlAs4", "space_group": "P-43m", "property": "electronic permittivity and Born charges", "method": {"name": "HSE06 perturbation theory, with the ions held, on the structure from r²SCAN+rVV10", "program": "dft", "known_error": "In our tests of HSE06 on 19 crystals without moments, the electronic permittivity was typically 2% from the measured one, and at worst 35% too low."}, "notes": ["The indices and the reflectance, at normal incidence, hold well below the gap and above the vibrations, and the polarisability is by Clausius and Mossotti's relation.", "Tensors have x along a and y in the plane of a and b, and a Born tensor is that of the atom at its site's listed position, with a row for each direction of the field.", "The structure's stability wasn't tested in HSE06."], "caution": "Some of these results are doubtful; see the notes after them.", "structure": {"cell": {"a": 5.972}, "sites": [["In", "3c", 0, 0.5, 0.5], ["Al", "1a", 0, 0, 0], ["As", "4e", 0.2391, 0.2391, 0.2391]], "relaxed_in": "r²SCAN+rVV10", "starting_structure": "an ordered model of a disordered alloy, made by putting other elements into a structure from the Materials Project or the Crystallography Open Database and relaxing it with the learned potential PET-OMat"}, "values": {"electronic_permittivity": 10.4, "refractive_index": 3.22, "principal_refractive_indices": [3.223, 3.223, 3.223], "birefringence": 0.0, "reflectance_below_the_gap": 0.277, "electronic_polarisability_Å3_per_formula_unit": 38.5, "electronic_permittivity_tensor": [[10.4, 0, 0], [0, 10.4, 0], [0, 0, 10.4]], "born_charges_e": [{"site": "In", "mean": 2.55, "tensor": [[2.35, 0, 0], [0, 2.64, 0], [0, 0, 2.64]]}, {"site": "Al", "mean": 2.09}, {"site": "As", "mean": -2.43, "tensor": [[-2.43, -0.08, -0.08], [-0.08, -2.43, -0.08], [-0.08, -0.08, -2.43]]}]}, "ground_state": {"method": "r²SCAN+rVV10", "program": "dft", "energy_above_hull_meV_per_atom": 8, "magnetic_order": "none"}, "notes_on_the_results": {"notes": ["Where the gap without exact exchange is narrow or closed, as it is here, HSE06's electronic permittivity can be far off.", "The remaining notes are on the crystal's structure and ground state.", "At its size, the gap in r²SCAN+rVV10 is typically 20 to 40% too narrow, by our tests, and can be under half the real one."]}, "run_times": {"this_property": ["HSE06 single point (8 atoms, 54 k-points): 16 s on 16 vCPUs (AMD EPYC).", "HSE06 DFPT permittivity and Born charges with their ground state (8 atoms, 54 k-points, 288-point k-mesh for the field's response in a reduced basis, 2×2×2 k-mesh for the exact exchange in that response): 6.7 min on 32 vCPUs (AMD EPYC).", "Together these used 3.6 vCPU-hours."]}}